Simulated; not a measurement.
{"formula": "PtSe2Cl2", "space_group": "C2/m", "property": "one free layer's structure and bands, and the energy to peel it off the crystal", "method": {"name": "r²SCAN+rVV10, with HSE06 for the gap that is marked so", "program": "dft", "known_error": "In our tests its exfoliation energies lay within the wide scatter of measurements for three crystals and 35% under the one measurement for a fourth, the gaps of 11 monolayers were on average a fifth narrower than tunnelling spectra give on a substrate (which itself narrows them), and the ionisation energies of three dichalcogenides were within 0.15 eV of the usual values on a substrate, so that with the narrow gaps their affinities came out 0.4 to 0.6 eV too large, while wide-gap BN's ionisation energy was 1.5 eV too small. Those tests were all without HSE06."}, "notes": ["X lies along the layer's a, and Y along its b.", "The layer's other figures leave out spin–orbit coupling.", "The shortest contact between the crystal's layers is Cl–Cl.", "The layer was relaxed with about 14 Å of vacuum between its images, keeping its symmetry, and wasn't tested for distortions or unstable vibrations. Its cell is converged to about 0.3% by its stress, with any steps made between relaxations in fixed cells.", "The space group and the ground state are the bulk crystal's, as are the sizes of the errors in the later notes, though their warnings about the method hold for the layer too.", "The remaining notes are on the crystal's structure and ground state.", "In our tests on compounds of Rh, Ir, Pd, Pt or Au with oxygen or a halogen, the gap in r²SCAN+rVV10 was typically 30 to 50% narrower than HSE06's, which may itself be too wide."], "caution": "Some of these results are doubtful; see the notes after them.", "values": {"exfoliation_energy_meV_per_Å2": 18.1, "exfoliation_energy_meV_per_atom": 63, "layer_band_gap_eV": 1.14, "layer_gap_is_direct": false, "layer_least_direct_gap_eV": 1.34, "layer_valence_top_at": "Y", "layer_conduction_bottom_at": "a point 0.7 of the way from Γ to X", "layer_band_gap_hse06_eV": 1.56, "layer_band_gap_with_spin_orbit_eV": 1.13, "layer_ionisation_energy_eV": 6.73, "layer_electron_affinity_eV": 5.6, "layer_magnetic_order": "none", "layer_thickness_between_outermost_nuclei_Å": 4.36, "layer_strain_when_freed_percent": {"least": -0.2, "greatest": 0.1}, "layer_spacing_in_the_crystal_Å": 6.56, "shortest_contact_between_layers_Å": 3.5}, "structure": {"free_layer": {"layer_group_in_its_standard_setting": "p2/m11", "cell": {"a": 3.741, "b": 4.63, "gamma": 90.0}, "columns": ["element", "x", "y", "height_Å"], "atoms": [["Pt", 0.0, 0.0, 0.0], ["Se", 0.5, 0.3157, -0.829], ["Se", 0.5, 0.6843, 0.829], ["Cl", 0.0, 0.8216, -2.178], ["Cl", 0.0, 0.1784, 2.178]], "relaxed_in": "r²SCAN+rVV10"}, "bulk_crystal": {"cell": {"a": 13.254, "b": 3.736, "c": 4.639, "beta": 98.43}, "sites": [["Pt", "2a", 0, 0, 0], ["Se", "4i", 0.4365, 0, 0.2892], ["Cl", "4i", 0.1655, 0, 0.253]], "relaxed_in": "r²SCAN+rVV10", "starting_structure": "a calculated one from the Alexandria database"}}, "ground_state": {"method": "r²SCAN+rVV10", "program": "dft", "energy_above_hull_meV_per_atom": 0, "magnetic_order": "none"}, "notes_on_the_results": {"notes": ["Where the edges lie is less sure than the gap, since other valleys may come close.", "In HSE06, by the DFT code, at the same positions and without spin–orbit coupling, the layer's gap is 1.56 eV, indirect by 0.18 eV. The crystal's gap in HSE06 is 1.54 eV.", "In the DFT code's r²SCAN+rVV10, the layer's gap is 1.13 eV with spin–orbit coupling and 1.14 eV without."]}, "run_times": {"this_property": ["r²SCAN+rVV10 single point, 6 runs (5 atoms): from 8 s (24 k-points, cell with vacuum) to 12 s (150 k-points) on 4 vCPUs (Intel Xeon), summing to 57 s.", "r²SCAN+rVV10 relaxation in a fixed cell, 4 runs (5 atoms, 30 k-points, cell with vacuum): from 10 s (2 steps) to 13 s (6 steps) on 4 vCPUs (Intel Xeon), summing to 46 s.", "r²SCAN+rVV10 single point with band energies, 4 runs (5 atoms, 30 k-points): from 16 s (bands at 37 k-points) to 24 s (bands at 74 k-points, cell with vacuum) on 4 vCPUs (Intel Xeon), summing to 79 s.", "HSE06 single point with band energies, 2 runs (5 atoms): 22 s (144 k-points, bands at 5 k-points) and 29 s (50 k-points, bands at 4 k-points) on 16 vCPUs (Intel Xeon).", "r²SCAN+rVV10+SOC single point with band energies (5 atoms, 24 k-points, bands at 14 k-points, cell with vacuum): 7 s on 16 vCPUs (Intel Xeon).", "Together these used 28 vCPU-minutes."]}}